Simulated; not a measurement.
{"formula": "Mo2Rh5Pt", "space_group": "Amm2", "property": "electric field gradients and quadrupole couplings", "method": {"name": "r²SCAN", "program": "dft", "known_error": "These runs use's own PAW data, which differ from the ground state's."}, "notes": ["The gradients are for atoms at rest. Vzz is the tensor's principal value of largest size. A coupling is the size of eQVzz/h, for the isotope's tabulated quadrupole moment Q (Stone, IAEA, INDC(NDS)-0833, 2021). A site's number counts its element's sites in the structure's order.", "Spin–orbit coupling is left out, which can move the gradients at and beside Pt. In our tests it moved some heavy elements' by next to nothing, and Bi's in Bi₂Se₃ by over half.", "We haven't compared a gradient at Pt with measurement, so the known error doesn't cover it."], "caution": "Some of these results are doubtful; see the notes after them.", "values": {"sites": {"Mo1": {"Vzz_1e21_V_per_m2": -2.49, "asymmetry": 0.18, "isotope": "95Mo", "quadrupole_coupling_size_MHz": 1.32, "highest_NQR_line_MHz": 0.395}, "Mo2": {"Vzz_1e21_V_per_m2": -2.32, "asymmetry": 0.4, "isotope": "95Mo", "quadrupole_coupling_size_MHz": 1.23, "highest_NQR_line_MHz": 0.359}, "Rh1": {"Vzz_1e21_V_per_m2": 1.59, "asymmetry": 0.19}, "Rh2": {"Vzz_1e21_V_per_m2": 1.7, "asymmetry": 0.11}, "Rh3": {"Vzz_1e21_V_per_m2": 0.99, "asymmetry": 0.37}, "Pt": {"Vzz_1e21_V_per_m2": 2.09, "asymmetry": 0.92, "Vzz_axis": "along b (towards a neighbouring Mo)"}}}, "structure": {"cell": {"a": 4.359, "b": 5.501, "c": 9.474}, "sites": [["Mo", "2a", 0, 0, 0], ["Mo", "2b", 0.5, 0, 0.3279], ["Rh", "2a", 0, 0, 0.4961], ["Rh", "4d", 0, 0.2463, 0.2455], ["Rh", "4e", 0.5, 0.249, 0.5783], ["Pt", "2b", 0.5, 0, 0.8301]], "relaxed_in": "r²SCAN", "starting_structure": "a calculated one from the Open Quantum Materials Database"}, "ground_state": {"method": "r²SCAN", "program": "dft", "energy_above_hull_meV_per_atom": 8, "magnetic_order": "none"}, "notes_on_the_results": {"notes": ["By Löwdin's projections in the DFT code, Pt's d orbitals hold 8.81 electrons, and dxy + dx²−y² − (dxz + dyz)/2 − dz² is 0.00, with z along the axis of Vzz. These counts move charge from anions to cations, so they compare only between sites with like neighbours, and to about 0.03 electron. A positive imbalance makes Vzz more positive, but uneven p orbitals, which aren't counted, often outweigh it.", "The gradient at Pt is what is left of large parts that cancel.", "At Mo1, Mo2, Rh1, Rh2 and Rh3, a coarser mesh of k-points may change the gradient by up to a quarter, or by 0.04 × 10²¹ V/m² where it is small.", "Where the asymmetry is near 1, Vzz's sign and axis say little."]}, "run_times": {"this_property": ["r²SCAN single point with electric field gradients (8 atoms, 3,744 k-points): 2.1 min on 4 vCPUs (Intel Xeon).", "r²SCAN single point with electric field gradients on a coarser k-mesh as a check (8 atoms, 1,728 k-points): 2.3 min on 4 vCPUs (Intel Xeon).", "r²SCAN single point (8 atoms, 768 k-points): 33 s on 4 vCPUs (AMD EPYC).", "Together these used 20 vCPU-minutes."]}}